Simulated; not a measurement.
{"formula": "HfCo4Ni", "space_group": "F-43m", "property": "orbital make-up of the electronic states", "method": {"name": "r²SCAN, with Löwdin's projections of the states", "program": "our DFT code", "known_error": "In our tests on 61 crystals, our DFT code and VASP agreed within 0.05 eV on a centre and 1 point on a share nine times in ten, but another choice of orbitals often changes a share by 10 to 60% of itself, and typically moves a centre by 0.1 eV, or by 0.3 for an early metal's d and 0.7 for a metal's p."}, "notes": ["Our DFT code projects the states on free atoms' orbitals, made orthogonal by Löwdin's method, and our own script averages over energy, so counts and shares are approximate.", "A shell's centre is the mean energy of the middle 80% of its filled states, over all its element's atoms, and its marks are the means around their 10% and 90% points. Its count includes its share of the bonds, so a formally empty shell has one too.", "Energies are from the Fermi level, and states are counted down to −12 eV, or −17 for Hf 5d. A shell may have gaps between its marks, so its centre is a mean and needn't be a level. Weight in a distant band can pull a mark far out, and the centre too.", "Densities of states are of both spins, and are converged to about 5%, except beside narrow peaks and in dips. Those at the Fermi level are averaged over about 0.1 eV, so beside a steep edge they take in its tail.", "The rest of the states lies in shells that aren't named, such as most elements' outer s, or in no orbital, as between the atoms. Most metals' empty p shells aren't projected on, so their neighbours' counts and shares take in part of that weight.", "These states are calculated without spin–orbit coupling, which would split Hf 5d.", "The remaining notes are on the crystal's structure and ground state.", "r²SCAN puts the magnetic metals Cr, Fe and Co too low in energy beside many of their compounds, so one that has been made can seem unstable, most of all where that element is among its competing phases.", "r²SCAN can give a metal moments that are too large, or that the real one lacks, and can choose the wrong order."], "structure": {"cell": {"a": 6.674}, "sites": [["Hf", "4a", 0, 0, 0], ["Co", "16e", 0.6244, 0.6244, 0.6244], ["Ni", "4c", 0.25, 0.25, 0.25]], "relaxed_in": "r²SCAN", "starting_structure": "a calculated one from the Alexandria database"}, "values": {"filled_shells": {"Hf 5d": {"electrons_per_atom": 3.3, "centre_eV": -2.97, "lower_mark_eV": -5.4, "upper_mark_eV": -0.7}, "Co 3d": {"electrons_per_atom": 7.8, "centre_eV": -2.97, "lower_mark_eV": -4.9, "upper_mark_eV": -1.0}, "Ni 3d": {"electrons_per_atom": 8.8, "centre_eV": -2.0, "lower_mark_eV": -3.6, "upper_mark_eV": -0.7}}, "states_at_the_fermi_level_per_eV_per_atom": 1.15, "mean_states_per_eV_per_atom_in_ranges_from_the_fermi_level": {"−1.5 to 0 eV": 0.91, "−0.3 to 0 eV": 0.81, "0 to 0.3 eV": 1.58, "0 to 1.5 eV": 0.97}, "shares_at_the_fermi_level_percent": {"Co 3d": 65, "Ni 3d": 18, "Hf 5d": 9, "the rest": 9}, "states_at_the_fermi_level_per_eV_per_atom_of_its_element": {"Hf 5d": 0.59, "Co 3d": 1.12, "Ni 3d": 1.23}}, "ground_state": {"method": "r²SCAN", "program": "our DFT code", "energy_above_hull_meV_per_atom": 97, "magnetic_order": "ferromagnetic"}, "notes_on_the_results": {"notes": ["Within 1.5 eV of the Fermi level the density of states, per eV and atom and averaged over about 0.1 eV, is highest (1.61) at +0.15 eV. It stays above half of that from −0.18 to +0.68 eV. Within 1.5 eV of the Fermi level it is lowest (0.34) at +1.20 eV."]}, "run_times": {"this_property": ["Our DFT code, r²SCAN single point with density of states (6 atoms, 9×9×9 k-mesh, 17×17×17 k-mesh for the density of states, spin-polarised): 3.0 min on 4 vCPUs (Intel Xeon)."]}}